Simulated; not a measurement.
{"formula": "Sc2Se5O13", "space_group": "P-1", "property": "refractive index and optical absorption", "method": {"name": "r²SCAN+rVV10 by independent particles, moved to HSE06's gap, without excitons, local fields, phonons or spin–orbit coupling", "program": "dft", "known_error": "In our tests on 54 crystals with direct gaps over 1.2 eV, it missed the refractive index measured below the gap by 3% on average, while Abbe numbers were about a quarter too high, and absorption near the edge was often only half the measured."}, "notes": ["Local fields would lower the index and the absorption most for light polarised perpendicular to its layers. In our tests on four layered semiconductors, that index less the one within the layers was 0.2 to 0.6 too high, so a large birefringence may be half the real one, and a small one many times too small or of the wrong sign.", "Coordinates of k are in the reciprocal axes of the conventional cell.", "The remaining notes are on the crystal's structure and ground state.", "The gap in r²SCAN+rVV10 is typically 20 to 30% too narrow, by our tests."], "values": {"refractive_index_at_long_wavelengths": 2.02, "electronic_permittivity": 4.06, "refractive_index_at_589_nm": 2.06, "refractive_index_at_589_nm_by_polarisation": {"at 38° from c": 2.0, "at 28° from b": 2.08, "at 41° from a": 2.11}, "birefringence_at_long_wavelengths": 0.098, "birefringence_at_589_nm": 0.108, "abbe_number": 29, "onset_of_direct_absorption_at_1_per_μm_eV": 4.55, "onset_above_band_gap_eV": 0.05, "onset_of_direct_absorption_at_10_per_μm_eV": 5.16, "direct_absorption_at_589_nm_per_μm": 0, "efficiency_of_an_ideal_solar_cell_0.5_μm_thick_by_direct_absorption_percent": 0.0}, "structure": {"cell": {"a": 6.5, "b": 8.195, "c": 10.257, "alpha": 89.05, "beta": 87.12, "gamma": 75.34}, "sites": [["Sc", "2i", 0.0046, 0.2555, 0.2574], ["Sc", "2i", 0.4467, 0.4703, 0.3129], ["Se", "2i", 0.1117, 0.3566, 0.6325], ["Se", "2i", 0.1686, 0.8081, 0.1475], ["Se", "2i", 0.2818, 0.3777, 0.0024], ["Se", "2i", 0.2897, 0.8692, 0.4961], ["Se", "2i", 0.4441, 0.9001, 0.7959], ["O", "2i", 0.0531, 0.3461, 0.0738], ["O", "2i", 0.0591, 0.8232, 0.5534], ["O", "2i", 0.069, 0.2571, 0.7851], ["O", "2i", 0.0856, 0.0125, 0.1822], ["O", "2i", 0.1246, 0.4982, 0.3779], ["O", "2i", 0.2352, 0.4937, 0.6973], ["O", "2i", 0.3092, 0.7476, 0.7881], ["O", "2i", 0.3307, 0.2195, 0.2795], ["O", "2i", 0.3412, 0.7377, 0.2653], ["O", "2i", 0.3452, 0.9883, 0.623], ["O", "2i", 0.3553, 0.4949, 0.1178], ["O", "2i", 0.4585, 0.1811, 0.0249], ["O", "2i", 0.4616, 0.6722, 0.5125]], "relaxed_in": "r²SCAN+rVV10", "starting_structure": "a guess, made by putting other elements into another crystal's structure, and relaxing or resizing it with learned potentials"}, "ground_state": {"method": "r²SCAN+rVV10", "program": "dft", "energy_above_hull_meV_per_atom": 0, "magnetic_order": "none"}, "notes_on_the_results": {"notes": ["Every transition is moved up by 0.96 eV, which makes the least direct gap 4.52 eV, as in HSE06. That is also its band gap, to within 0.02 eV.", "The transition across r²SCAN+rVV10's least direct gap, at the zone-boundary point k = (0.5, 0, 0), is weak: its Kane energy 2|p|²/m is 0.22 eV, as a mean over polarisations. The first transition at that point whose mean Kane energy is 1 eV or more lies 0.86 eV higher.", "Some polarisation reaches 1 per μm at 4.52 eV, and at 4.84 eV all of them do, a spread of 0.32 eV. The first polarisation lies at 37° from a and the last at 36° from b, 68° apart.", "Up to 12 eV, the mean ε₂, smoothed by 0.1 eV, has peaks of 5.3 at 6.9 eV and 3.5 at 11.7 eV.", "The onsets share the error of HSE06's gap. In our tests on crystals other than halides to which it gave 4 to 6 eV, HSE06 missed 14 measured band gaps by 0.4 eV on average, nearly always too narrow, and 28 edges of absorption by as much, either way."]}, "run_times": {"this_property": ["HSE06 single point with band energies (40 atoms, 12 k-points, bands at 7 k-points): 53 s on 16 vCPUs (AMD EPYC).", "r²SCAN+rVV10 single point with independent-particle optics (40 atoms, 36 k-points, 18-point k-mesh for the optics, 315 bands, k·p interpolation between the k-points): 30 s on 16 vCPUs (AMD EPYC).", "r²SCAN+rVV10 single point with independent-particle optics (40 atoms, 36 k-points, 1 k-point for the optics, 87 empty bands): 41 s on 16 vCPUs (AMD EPYC).", "Together these used 33 vCPU-minutes."]}}